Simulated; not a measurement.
{"material": "amorphous Ge₁₉Se₅₁S₃₀", "family": "infrared chalcogenide glasses", "design": {"base": "Se", "second": "Ge", "second_percent": 19, "third": "S", "third_percent": 30, "fourth": null, "fourth_percent": 0}, "nominal_atomic_percent": {"Ge": 19.0, "S": 30.0, "Se": 51.0}, "method": "One cell of this glass, which learned potentials quenched from the melt and DFT then relaxed. One cell's values scatter about the glass's. The melts were cooled under a load, which was chosen to bring six trial glasses near their measured densities. So fast a quench leaves more disorder than a real glass has, and the composition may really crystallise or unmix. VASP then calculated the cells in r²SCAN+rVV10 at one k-point, without spin. A cell counts as relaxed if no force is over 0.15 eV/Å. A learned potential proposes how the ions follow a strain or a field, and directions in which it slides are pinned. That can leave one cell's modulus a fifth too high. The moduli are Voigt's averages, an upper bound. Neighbours are counted within 0.4 Å of the sum of their covalent radii but not across four-membered rings, and their means are over the atoms. The mean bond length averages each kind of bond's median. The formation energy is from the elements' crystals and molecules, whose runs had their own cutoff and k-meshes, with no correction. The electrons' responses are plain r²SCAN's. The spectrum is of independent electrons on a finer mesh, with the empty bands raised by HSE06's shift. Tauc's line is fitted where α is 100,000 to 400,000 per cm. The index is at 1550 nm, from that spectrum alone. The index leaves out the defects' absorption, below the Tauc gap or under 0.25 eV in r²SCAN. A nearly gapless cell's index can be a fifth from the others'.", "check_against_measurements": {"summary": "Against measurements on chalcogenide films and glasses, this method's mean error, and its root-mean-square error in a change, were: density 3% low and 4% (32 cases, and 1 with no value); Young's modulus 14% low and 20% (32 cases); index 7% high and 11% (18 cases); dielectric constant κ 4% high and 24% (8 cases, and 2 with no value); Tauc gap 22% low and 29% (27 cases). Over amorphous materials of all sorts, they were 1% high and 2% for 50 bond lengths, and 1% high and 13% for 53 coordination numbers. Between like materials the Tauc gap did no better than predicting no change. There were too few cases to judge dielectric constant κ. No formation energy or thermal conductivity was compared.", "properties": {"density": {"bar": "met", "least_change_taken_as_resolved": "10%"}, "Young's modulus": {"bar": "missed, with an error in a change of 20%, against a bar of 13% and 44% for predicting no change", "least_change_taken_as_resolved": "22%"}, "refractive index": {"bar": "missed, with an error in a change of 11%, against a bar of 3.5% and 22% for predicting no change", "least_change_taken_as_resolved": "13%"}, "mean bond length": {"bar": "missed, with an error in a change of 2.7% among films, against a bar of 2% and 22% for predicting no change", "least_change_taken_as_resolved": "4%"}, "mean coordination number": {"bar": "missed, with an error in a change of 13% (15% among films), against a bar of 10% and 69% for predicting no change", "least_change_taken_as_resolved": "17%"}}, "failed": {"Tauc gap, between like materials": "an error in a change of 29%, against a bar of 9% and 24% for predicting no change"}}, "atoms_in_the_cell": {"Ge": 19, "S": 30, "Se": 51}, "density_g_per_cm3": 3.535, "youngs_modulus_gpa": 11.84, "mean_coordination": 2.38, "mean_bond_length_angstrom": 2.299, "formation_energy_ev_per_atom": -0.094, "static_dielectric_constant": 6.757, "refractive_index": 2.305, "tauc_gap_ev": 1.928, "bulk_modulus_gpa": 10.298, "shear_modulus_gpa": 4.525, "electronic_dielectric_constant": 5.325, "hse06_gap_between_levels_at_gamma_ev": 2.018, "failures": [], "structure_from_the_learned_potential": {"cubic_cell_side_angstrom": 14.386, "positions_angstrom": {"Ge": [[8.3, 3.749, 8.7], [11.938, 9.119, 11.481], [7.861, 6.848, 1.074], [8.136, 12.46, 0.869], [8.299, 11.967, 4.34], [12.379, 0.554, 8.891], [8.959, 0.923, 2.979], [10.026, 9.741, 1.97], [0.415, 5.906, 14.096], [7.925, 12.113, 9.858], [14.196, 7.083, 6.228], [14.135, 2.919, 0.946], [0.557, 0.322, 3.38], [8.822, 0.514, 9.576], [5.443, 6.632, 13.563], [13.189, 13.048, 5.966], [12.88, 8.758, 14.362], [8.715, 4.013, 2.939], [12.417, 7.255, 8.581]], "S": [[6.364, 11.079, 11.083], [2.31, 4.98, 0.439], [10.251, 11.015, 3.793], [3.844, 5.246, 8.401], [2.988, 14.092, 12.191], [2.088, 12.31, 11.844], [9.586, 14.119, 1.202], [12.141, 9.001, 2.051], [6.502, 12.815, 13.738], [5.667, 0.095, 0.152], [7.229, 13.742, 8.473], [9.188, 13.407, 11.179], [13.696, 0.548, 7.09], [1.94, 6.284, 3.664], [13.518, 8.574, 10.024], [2.762, 6.277, 9.747], [7.714, 7.111, 8.002], [12.743, 1.505, 14.277], [8.212, 2.419, 10.511], [8.533, 8.254, 2.669], [9.274, 5.124, 1.085], [3.528, 1.397, 7.884], [3.8, 7.881, 12.761], [1.244, 11.819, 8.138], [1.891, 2.562, 7.733], [5.763, 9.675, 9.653], [0.58, 8.043, 0.296], [13.163, 4.926, 0.877], [13.883, 5.694, 7.959], [10.343, 0.944, 8.013]], "Se": [[5.578, 6.346, 1.557], [12.634, 13.046, 10.277], [7.366, 2.569, 6.839], [3.416, 11.781, 8.006], [3.964, 13.66, 3.939], [7.15, 11.154, 6.25], [8.14, 5.516, 4.714], [4.753, 14.184, 10.804], [3.626, 9.852, 9.46], [7.039, 2.313, 2.718], [14.113, 0.281, 13.09], [1.832, 2.94, 14.132], [5.764, 7.712, 6.93], [2.479, 11.075, 13.705], [9.629, 9.281, 10.848], [6.382, 4.348, 5.712], [11.209, 12.104, 6.874], [12.208, 8.361, 6.494], [12.838, 13.632, 3.71], [12.824, 2.432, 10.25], [0.527, 11.374, 6.078], [10.467, 6.343, 9.544], [6.967, 1.553, 13.408], [4.495, 1.894, 9.854], [10.601, 2.6, 3.285], [1.908, 4.573, 11.033], [1.496, 13.541, 1.497], [12.946, 10.678, 12.957], [11.536, 7.331, 13.04], [9.098, 10.326, 8.798], [2.587, 4.437, 6.744], [6.808, 8.937, 5.319], [2.209, 0.174, 5.151], [3.514, 11.39, 3.732], [6.718, 11.836, 2.627], [1.376, 11.516, 2.61], [0.163, 2.651, 3.248], [8.863, 14.141, 5.038], [2.397, 8.35, 4.251], [1.951, 8.139, 6.556], [7.107, 5.659, 9.526], [4.466, 9.911, 13.51], [0.397, 1.556, 11.15], [12.5, 11.322, 8.642], [14.296, 5.44, 11.782], [6.163, 3.467, 14.368], [10.572, 4.332, 8.253], [5.133, 4.563, 12.473], [7.583, 7.629, 13.252], [9.443, 10.746, 14.3], [14.144, 6.232, 3.992]]}}, "structure_relaxed_by_dft": {"cubic_cell_side_angstrom": 14.409, "positions_angstrom": {"Ge": [[8.349, 3.715, 8.723], [11.95, 9.209, 11.512], [7.895, 6.772, 1.072], [8.104, 12.352, 0.892], [8.247, 11.866, 4.364], [12.427, 0.639, 8.858], [8.889, 0.826, 3.044], [10.064, 9.701, 1.984], [0.408, 5.967, 14.115], [7.911, 12.089, 9.865], [14.253, 7.143, 6.244], [14.172, 2.93, 0.888], [0.496, 0.265, 3.327], [8.836, 0.475, 9.575], [5.489, 6.584, 13.518], [13.135, 13.075, 5.937], [12.942, 8.828, 14.405], [8.682, 3.924, 2.995], [12.424, 7.303, 8.595]], "S": [[6.317, 11.08, 11.071], [2.307, 5.017, 0.407], [10.227, 10.958, 3.832], [3.821, 5.313, 8.46], [3.138, 14.146, 12.317], [2.273, 12.366, 11.843], [9.544, 14.015, 1.287], [12.203, 9.038, 2.081], [6.549, 12.848, 13.74], [5.962, 0.195, 0.148], [7.244, 13.712, 8.459], [9.216, 13.363, 11.164], [13.7, 0.565, 7.023], [1.991, 6.285, 3.701], [13.51, 8.654, 10.041], [2.787, 6.445, 9.76], [7.635, 7.14, 8.111], [12.819, 1.508, 14.184], [8.193, 2.371, 10.527], [8.605, 8.164, 2.676], [9.274, 5.002, 1.13], [3.476, 1.384, 7.88], [3.91, 7.912, 12.694], [1.145, 11.97, 8.131], [1.867, 2.586, 7.804], [5.699, 9.765, 9.54], [0.611, 8.091, 0.369], [13.182, 4.941, 0.861], [13.964, 5.786, 8.025], [10.358, 0.964, 8.01]], "Se": [[5.582, 6.373, 1.51], [12.621, 13.202, 10.306], [7.449, 2.544, 6.838], [3.306, 12.086, 8.081], [3.875, 13.652, 3.943], [7.105, 11.035, 6.275], [8.14, 5.492, 4.719], [4.89, 14.365, 10.921], [3.573, 10.002, 9.318], [6.979, 2.247, 2.869], [14.215, 0.321, 12.991], [1.845, 2.976, 14.106], [5.715, 7.624, 6.928], [2.53, 11.075, 13.659], [9.64, 9.316, 10.881], [6.404, 4.333, 5.784], [11.158, 12.154, 6.903], [12.237, 8.396, 6.493], [12.779, 13.626, 3.665], [12.941, 2.527, 10.201], [0.426, 11.401, 6.081], [10.464, 6.399, 9.559], [7.399, 1.666, 13.628], [4.506, 1.941, 9.819], [10.554, 2.483, 3.35], [1.941, 4.782, 11.091], [1.446, 13.512, 1.441], [13.014, 10.752, 12.996], [11.575, 7.412, 13.083], [9.067, 10.284, 8.798], [2.541, 4.479, 6.832], [6.77, 8.825, 5.313], [2.092, 0.147, 5.145], [3.428, 11.383, 3.784], [6.667, 11.713, 2.638], [1.32, 11.484, 2.562], [0.125, 2.611, 3.194], [8.756, 14.047, 5.092], [2.517, 8.334, 4.26], [1.99, 8.188, 6.56], [7.102, 5.587, 9.559], [4.51, 9.873, 13.659], [0.487, 1.643, 11.099], [12.457, 11.436, 8.696], [14.303, 5.568, 11.801], [6.174, 3.451, 14.353], [10.616, 4.343, 8.312], [5.144, 4.505, 12.427], [7.683, 7.493, 13.243], [9.452, 10.667, 14.33], [14.215, 6.282, 4.019]]}}, "run_times": ["melt and quench on a learned NEP in LAMMPS, and an anneal on PET-MAD-S 1.6, 6 runs (100 atoms): 1,187 to 1,352 s each on 4 vCPUs (AMD EPYC).", "r²SCAN+rVV10 relaxation in VASP, 6 runs (100 atoms): 394 to 5,416 s each on 16 vCPUs (AMD EPYC, Intel Xeon).", "r²SCAN response to a field in VASP, with no result: 3,189 s on 16 vCPUs (Intel Xeon).", "r²SCAN+rVV10 elastic constants in VASP, with no result: 811 s on 16 vCPUs (Intel Xeon).", "HSE06 levels in VASP, 3 runs (100 atoms): 159 to 307 s each on 16 vCPUs (AMD EPYC).", "r²SCAN optical spectrum in VASP, 3 runs (100 atoms): 421 to 759 s each on 16 vCPUs (AMD EPYC, Intel Xeon).", "r²SCAN response to a field in VASP, 2 runs (100 atoms): 1,789 to 3,094 s each on 16 vCPUs (AMD EPYC).", "r²SCAN+rVV10 force constants in VASP, 2 runs (100 atoms): 752 to 780 s each on 16 vCPUs (Intel Xeon).", "r²SCAN+rVV10 elastic constants in VASP, 4 runs (100 atoms): 1,086 to 1,413 s each on 16 vCPUs (AMD EPYC, Intel Xeon)."]}